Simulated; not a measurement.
{"formula": "TlGeCl2F", "space_group": "P2_1/m", "property": "relaxed structure and formation energy", "method": {"name": "r²SCAN+rVV10", "program": "our DFT code"}, "notes": ["A learned potential took the relaxation's first steps, and DFT finished it. No distortion of lower symmetry was looked for, except any that an order of spins or orbitals brings, so the crystal may be unstable against one.", "The values with spin–orbit coupling rest on a further run, with no atom moved. All the others leave it out. In our tests on six compounds, our DFT code and VASP differed by 0.01 eV per atom on average in the coupling's effect on the formation energy.", "The hull is built from a list of measured and predicted phases of these elements, in the same method. Most of those were relaxed by a learned potential and then loosely by DFT, which in a few left the potential's cell as it was.", "Without spin–orbit coupling, which lowers free atoms of Tl, Pb, Bi and Po, the cohesive energy is too high.", "Our list of phases has no other structure of this formula, so none was compared.", "Without spin–orbit coupling, the gap in r²SCAN+rVV10 of a halide of Tl or Pb is typically about 10% too narrow.", "With spin–orbit coupling a gap in r²SCAN+rVV10 is usually too narrow, so it needn't be nearer the real one than the gap without."], "values": {"formation_energy_eV_per_atom": -1.416, "energy_above_hull_meV_per_atom": 65, "cohesive_energy_eV_per_atom": 3.4, "band_gap_eV": 3.5, "gap_is_direct": false, "least_direct_gap_eV": 3.52, "density_g_per_cm3": 4.43, "volume_Å3_per_atom": 27.51, "magnetic_order": "none", "formation_energy_with_spin_orbit_eV_per_atom": -1.377, "band_gap_with_spin_orbit_eV": 3.34, "least_direct_gap_with_spin_orbit_eV": 3.36, "dimensions_of_bonding": 3, "is_polar": false, "nearest_neighbours_Å": {"Ge–F": 1.81, "Ge–Cl": 2.36, "Tl–F": 2.81}, "neighbours": {"Tl": "1 F at 2.81 Å, 6 Cl (2 at 3.23, 2 at 3.28 and 2 at 3.31 Å) and 1 Ge at 3.51 Å", "Ge": "1 F at 1.81 Å, 2 Cl at 2.36 Å and 1 Tl at 3.51 Å [GeFCl₂, with angles of 93 and 94°]", "Cl": "1 Ge at 2.36 Å and 3 Tl (1 at 3.23, 1 at 3.28 and 1 at 3.31 Å)", "F": "1 Ge at 1.81 Å and 1 Tl at 2.81 Å (Ge–F–Tl 122°)"}, "shortest_distances_of_other_pairs_Å": {"Ge–Ge": 3.94}, "lowest_mixture_of_other_formulas": [{"formula": "TlGeCl3", "space_group": "P2_1/m", "share_of_atoms": 0.667, "formation_energy_eV_per_atom": -1.101, "structure_is_from": "Alexandria"}, {"formula": "Tl2GeF6", "space_group": "P-3m1", "share_of_atoms": 0.3, "formation_energy_eV_per_atom": -2.491, "structure_is_from": "the Materials Project"}, {"formula": "Ge", "share_of_atoms": 0.033}], "energy_above_that_mixture_meV_per_atom": 65}, "structure": {"cell": {"a": 5.156, "b": 7.414, "c": 7.767, "beta": 112.08}, "sites": [["Tl", "2e", 0.1407, 0.25, 0.2996], ["Ge", "2e", 0.5051, 0.25, 0.9154], ["Cl", "4f", 0.3608, 0.0173, 0.6914], ["F", "2e", 0.1742, 0.25, 0.9463]], "relaxed_in": "r²SCAN+rVV10", "before_relaxation": {"source": "a calculated one, made by putting other elements into a structure from the Materials Project or the Crystallography Open Database and relaxing it with the learned potential PET-OMat", "space_group": "P2_1/m", "cell": {"a": 5.357, "b": 7.74, "c": 7.89, "beta": 109.44}, "sites": [["Tl", "2e", 0.1552, 0.25, 0.3165], ["Ge", "2e", 0.4936, 0.25, 0.9157], ["Cl", "4f", 0.3512, 0.0194, 0.6996], ["F", "2e", 0.1806, 0.25, 0.9666]]}}, "notes_on_the_results": {"notes": ["Through its 6 Cl and 1 F, Tl shares edges with 6 Tl and 1 Ge, and corners with 5 Ge. Through its 2 Cl and 1 F, Ge shares an edge with 1 Tl, and corners with 5 Tl.", "The formation energy is relative to hcp Tl, diamond Ge, Cl₂ molecules and F₂ molecules.", "No moments survive from a start with parallel spins.", "The band gap is indirect, from a point near k = (0.5, 0.21, −0.5) to a point near k = (0.42, 0, −0.52). At their nearest, the two edges' k-points lie 0.21 Å⁻¹ apart. The least direct gap lies at a point near k = (0.45, 0, −0.5). Here k is in the reciprocal axes of the conventional cell."], "on_the_method": {"known_error": "On compounds with a large volume per atom in our tests, it missed measured formation enthalpies by 0.06 eV per atom and volumes by 1.7% on average. Its competing phases and elements may have used any of our builds. Put on one zero, their energies agreed within 0.13 meV per atom in nine of ten, but about one magnetic run in fifty ended in another state."}}, "run_times": {"relaxation_and_ground_state": ["Our DFT code, r²SCAN+rVV10 single point, 2 runs (10 atoms): 10 s (24 k-points) and 16 s (45 k-points, spin-polarised) on 4 vCPUs (Intel Xeon).", "Our DFT code, r²SCAN+rVV10 relaxation (10 atoms, 45 k-points, 12 steps): 28 s on 4 vCPUs (Intel Xeon 6975P-C).", "Our DFT code, r²SCAN+rVV10 relaxation (10 atoms, 144 k-points, 2 steps): 9 s on 16 vCPUs (AMD EPYC).", "Our DFT code, r²SCAN+rVV10 single point with band energies, 3 runs (10 atoms, 45 k-points): from 10 s (bands at 25 k-points) to 19 s (bands at 30 k-points) on 4 vCPUs (Intel Xeon), summing to 46 s.", "Our DFT code, r²SCAN+rVV10+SOC single point with band energies (10 atoms, 24 k-points, bands at 16 k-points): 21 s on 4 vCPUs (Intel Xeon Platinum 8375C).", "Our DFT code, r²SCAN+rVV10+SOC single point with band energies (10 atoms, 24 k-points, with a search for the band edges over many further k-points): 13 s on 16 vCPUs (Intel Xeon).", "Together these used 14 vCPU-minutes."]}}